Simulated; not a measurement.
{"formula": "Ta3NbCo2", "space_group": "Fmm2", "property": "orbital make-up of the electronic states", "method": {"name": "r²SCAN, with Löwdin's projections of the states", "program": "our DFT code", "known_error": "In our tests on 61 crystals, our DFT code and VASP agreed within 0.05 eV on a centre and 1 point on a share nine times in ten, but another choice of orbitals often changes a share by 10 to 60% of itself, and typically moves a centre by 0.1 eV, or by 0.3 for an early metal's d and 0.7 for a metal's p."}, "notes": ["Our DFT code projects the states on free atoms' orbitals, made orthogonal by Löwdin's method, and our own script averages over energy, so counts and shares are approximate.", "A shell's centre is the mean energy of the middle 80% of its filled states, over all its element's atoms, and its marks are the means around their 10% and 90% points. Its count includes its share of the bonds, so a formally empty shell has one too.", "Energies are from the Fermi level, and states are counted down to −12 eV, or −17 for Ta 5d and Nb 4d. A shell may have gaps between its marks, so its centre is a mean and needn't be a level. Weight in a distant band can pull a mark far out, and the centre too.", "Densities of states are of both spins, and are converged to about 5%, except beside narrow peaks and in dips. Those at the Fermi level are averaged over about 0.1 eV, so beside a steep edge they take in its tail.", "The rest of the states lies in shells that aren't named, such as most elements' outer s, or in no orbital, as between the atoms. Most metals' empty p shells aren't projected on, so their neighbours' counts and shares take in part of that weight.", "These states are calculated without spin–orbit coupling, which would split Ta 5d.", "The remaining notes are on the crystal's structure and ground state.", "r²SCAN puts the magnetic metals Cr, Fe and Co too low in energy beside many of their compounds, so one that has been made can seem unstable, most of all where that element is among its competing phases."], "structure": {"cell": {"a": 4.975, "b": 8.653, "c": 8.54}, "sites": [["Ta", "4a", 0, 0, 0], ["Ta", "8c", 0, 0.161, 0.3394], ["Nb", "4a", 0, 0, 0.6785], ["Co", "8b", 0.25, 0.25, 0.089]], "relaxed_in": "r²SCAN", "starting_structure": "a calculated one, made by putting other elements into a structure from the Materials Project or the Crystallography Open Database and relaxing it with the learned potential PET-OMat"}, "values": {"filled_shells": {"Ta 5d": {"electrons_per_atom": 4.0, "centre_eV": -2.23, "lower_mark_eV": -4.4, "upper_mark_eV": -0.5}, "Nb 4d": {"electrons_per_atom": 4.3, "centre_eV": -2.22, "lower_mark_eV": -4.5, "upper_mark_eV": -0.5}, "Co 3d": {"electrons_per_atom": 7.8, "centre_eV": -2.17, "lower_mark_eV": -3.7, "upper_mark_eV": -0.7}}, "states_at_the_fermi_level_per_eV_per_atom": 0.8, "mean_states_per_eV_per_atom_in_ranges_from_the_fermi_level": {"−1.5 to 0 eV": 1.26, "−0.3 to 0 eV": 0.89, "0 to 0.3 eV": 0.86, "0 to 1.5 eV": 0.86}, "shares_at_the_fermi_level_percent": {"Ta 5d": 47, "Co 3d": 22, "Nb 4d": 18, "the rest": 14}, "states_at_the_fermi_level_per_eV_per_atom_of_its_element": {"Ta 5d": 0.75, "Nb 4d": 0.87, "Co 3d": 0.52}}, "ground_state": {"method": "r²SCAN", "program": "our DFT code", "energy_above_hull_meV_per_atom": 1, "magnetic_order": "none"}, "notes_on_the_results": {"notes": ["Within 1.5 eV of the Fermi level the density of states, per eV and atom and averaged over about 0.1 eV, is highest (1.72) at −0.75 eV. Within 1.5 eV of the Fermi level it is lowest (0.65) at +0.95 eV."]}, "run_times": {"this_property": ["Our DFT code, r²SCAN single point with density of states (6 atoms, 9×9×9 k-mesh, 17×17×17 k-mesh for the density of states): 33 s on 16 vCPUs (AMD EPYC)."]}}